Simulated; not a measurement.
{"formula": "Ca2FeAsO6", "space_group": "P4mm", "property": "surface energy and band edges", "of": {"face": "(1 1 0)", "termination": "half a plane of Ca, with O at 0.09 Å beneath it as cut"}, "method": {"name": "r²SCAN+U (U = 2.5 eV on Fe) on a slab", "program": "dft"}, "notes": ["The cut leaves half of one plane on each side, and a face that ends in a whole plane can have very different values.", "The cut breaks 24.2 Ca–O (2.38 to 2.70 Å) and 6.1 Fe–O (1.98 Å) bonds per nm², for the two new faces together.", "With a U, the d or f electrons at a face may have several states, and no other was sought.", "The slab is bare and stoichiometric. A learned potential (PET-OMat) chose its cut and starting positions, from which r²SCAN+U relaxed it, with its middle held.", "The remaining notes are on the crystal's structure and ground state.", "In our tests on oxides, the gap in r²SCAN with a U missed measured ones by 0.5 eV on average, and was about as often too wide as too narrow.", "r²SCAN+U can choose the wrong magnetic order, or give one to a crystal that really has none."], "caution": "Some of these results are doubtful; see the notes after them.", "values": {"surface_energy_J_per_m2": null, "ionisation_energy_eV": null, "electron_affinity_eV": null}, "structure": {"cell": {"a": 5.131, "c": 4.551}, "sites": [["Ca", "2c", 0.5, 0, 0], ["Fe", "1a", 0, 0, 0.4586], ["As", "1b", 0.5, 0.5, 0.4426], ["O", "1a", 0, 0, 0.862], ["O", "1b", 0.5, 0.5, 0.8179], ["O", "4d", 0.2627, 0.2627, 0.3371]], "relaxed_in": "r²SCAN+U (U = 2.5 eV on Fe)", "starting_structure": "a calculated one from the Alexandria database", "slab": {"atoms": 100, "thickness_A": 18.1, "surface_cell": {"a": 7.26, "b": 9.1, "gamma": 90.0}}}, "ground_state": {"method": "r²SCAN+U", "program": "dft", "energy_above_hull_meV_per_atom": 126, "magnetic_order": "antiferromagnetic"}, "notes_on_the_results": {"notes": ["More than 3.5 Å below the face, neighbouring atoms move 0.5 Å against each other as the slab relaxes, so it may no longer be a piece of this crystal. So its figures are unreliable, and none is given as a value."], "on_the_method": {"known_error": "None applies, since it gives no value."}}, "run_times": {"this_property": ["The learned potential PET-OMat, first guess at the structure, which DFT may not use (20 atoms): 12 s on 4 vCPUs (AMD EPYC).", "The learned potential PET-OMat, screening and relaxations of candidate slabs, 5 runs: from 1.8 min (at most 96 atoms, 1 face) to 16 min (at most 200 atoms, 7 faces) on 16 vCPUs, summing to 29 min.", "r²SCAN+U relaxation in a fixed cell, 4 runs (spin-polarised, cell with vacuum): from 85 s (60 atoms, 6 k-points, 7 steps) to 5.4 min (80 atoms, 9 k-points, 9 steps) on 16 vCPUs (Intel Xeon), summing to 14 min.", "r²SCAN+U single point, 10 runs (spin-polarised): from 31 s (60 atoms, 9 k-points, cell with vacuum) to 14 min (100 atoms, 64 k-points, cell with vacuum) on 16 vCPUs, summing to 31 min.", "r²SCAN+U single point, 4 runs (20 atoms, spin-polarised): from 26 s (54 k-points) to 58 s (63 k-points) on 4 vCPUs (Intel Xeon), summing to 2.5 min.", "r²SCAN+U single point with band energies, 2 runs (9 k-points, spin-polarised, cell with vacuum): 4.5 min (80 atoms, bands at 20 k-points) and 7.7 min (100 atoms, bands at 17 k-points) on 16 vCPUs (Intel Xeon).", "r²SCAN+U single point with band energies (20 atoms, 3×3×3 k-mesh, bands at 1 k-point, spin-polarised): 18 s on 4 vCPUs (Intel Xeon).", "HSE06 single point with band energies (20 atoms, 3×3×3 k-mesh, bands at 3 k-points, spin-polarised): 78 s on 16 vCPUs (Intel Xeon).", "Together these used 23 vCPU-hours.", "These runs were for 4 cuts of its faces together."]}}